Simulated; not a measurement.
{"formula": "CrIr2Zn2", "space_group": "I4/mmm", "property": "Bader charges", "method": {"name": "r²SCAN, with Bader's analysis of the density", "program": "our DFT code", "known_error": "In our tests on over 100 crystals, our DFT code's and VASP's mean charges of an element differed by 0.01 e in the median, and by about 0.3 e at most, in perchlorates, where our DFT code's match a calculation with all the electrons."}, "notes": ["A Bader charge is not an oxidation state: in a salt it's usually smaller, and in an alloy it also counts how the atoms share the space.", "Our own script averages the atoms' charges, and gives any maximum of the density on a bond between two like atoms of a non-metal or metalloid to those atoms.", "Electrons between the atoms, as in an electride, count as an atom's unless the density has a maximum there.", "The values leave out spin–orbit coupling.", "The remaining notes are on the crystal's structure and ground state.", "r²SCAN puts the magnetic metals Cr, Fe and Co too low in energy beside many of their compounds, so one that has been made can seem unstable, most of all where that element is among its competing phases.", "r²SCAN can give a metal moments that are too large, or that the real one lacks, and can choose the wrong order."], "caution": "The crystal's structure or ground state is in some doubt; see the notes after the results.", "values": {"mean_charges_e": {"Cr": 1.11, "Ir": -0.94, "Zn": 0.38}, "mean_basin_volumes_Å3": {"Cr": 8.9, "Ir": 18.3, "Zn": 11.1}}, "structure": {"cell": {"a": 2.964, "c": 15.418}, "sites": [["Cr", "2a", 0, 0, 0], ["Ir", "4e", 0, 0, 0.3999], ["Zn", "4e", 0, 0, 0.2011]], "relaxed_in": "r²SCAN", "starting_structure": "a calculated one from the Alexandria database"}, "ground_state": {"method": "r²SCAN", "program": "our DFT code", "energy_above_hull_meV_per_atom": 46, "magnetic_order": "antiferromagnetic"}, "notes_on_the_results": {"notes": ["The remaining notes are on the crystal's structure and ground state.", "The crystal's relaxation moved far from the starting structure."]}, "run_times": {"this_property": ["Our DFT code, r²SCAN single point with Bader charges (10 atoms, 672 k-points, spin-polarised): 27 s on 16 vCPUs (AMD EPYC)."]}}